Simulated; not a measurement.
{"formula": "Co2Si", "space_group": "Pnma", "property": "relaxed structure and ground state", "method": {"name": "r²SCAN+D4", "program": "dft", "in_general": "The crystal is relaxed with density functional theory in a plane-wave PAW code, using r²SCAN+D4, with spin. That is r²SCAN, a meta-GGA functional, with the D4 correction for dispersion forces. DFT starts from a learned potential's guess (PET-MAD or PET-OMat) where that lies near the starting structure, and from the starting structure too where the guess goes far. A few collinear magnetic orders are tried wherever a moment survives, and the relaxation keeps the starting symmetry unless such an order lowers it. All this is at 0 K, for perfectly ordered crystals, without zero-point energy, spin–orbit coupling or a Hubbard U. D4 adds an attraction between pairs of atoms, whose strength goes by their elements, their numbers of neighbours and their estimated charges, and a term for triples. For many elements the pairs' strength can change abruptly with the number of neighbours, which put steps of up to 40 meV per atom in the energies of their measured crystals as we scaled the cells. Such steps turned up with Be, Na, Mg, K, Ca, Cr, Mn, Fe, Co, Ni, Rb, Sr, Tc, Ru, Pd, In, Sn, Cs, Ba, Eu, Re, Os, Tl and Pb, though seldom with some of them. Smaller ones, of up to about 7 meV per atom, also turned up with some of the other elements, most often Mo and W.", "caveats": ["In our tests, without D4, r²SCAN made most magnetic metals' net moments too large, a few by over half. A weak moment can be several times too large, and even a large one may not be real.", "r²SCAN puts the magnetic metals Cr, Fe and Co too low in energy beside many of their compounds, so one that has been made can seem unstable, most of all where that element is among its competing phases. In our tests, the formation energies of CoSb, Co₂P, Zr₂Co, HfCo₂, FeGe, FeSi and Cr₃Si lay about 0.1 to 0.2 eV per atom above measured ones, but those of Pt's alloys with Cr or Fe (CrPt₃, FePt, FePt₃ and Fe₃Pt) lay about as far below."]}, "notes": ["r²SCAN puts the magnetic metals Cr, Fe and Co too low in energy beside many of their compounds, so one that has been made can seem unstable, most of all where that element is among its competing phases. In our tests, the formation energies of CoSb, Co₂P, Zr₂Co, HfCo₂, FeGe, FeSi and Cr₃Si lay about 0.1 to 0.2 eV per atom above measured ones, but those of Pt's alloys with Cr or Fe (CrPt₃, FePt, FePt₃ and Fe₃Pt) lay about as far below.", "In our tests, without D4, r²SCAN made most magnetic metals' net moments too large, a few by over half. A weak moment can be several times too large, and even a large one may not be real.", "The dispersion term of r²SCAN+D4 can change abruptly with an atom's number of neighbours. As we scaled measured crystals' cells, this put steps of up to 9 meV per atom in the energies of some with Co. We didn't check this crystal or its elements' references for such a step. One could make its cell and energy wrong."], "values": {"volume_Å3_per_atom": 10.34, "density_g_per_cm3": 7.81, "formation_energy_eV_per_atom": -0.351, "band_gap_eV": 0.0, "magnetic_order": "ferromagnetic", "net_spin_moment_μB_per_formula_unit": 1.51, "largest_atomic_spin_moment_μB": 1.06}, "structure": {"cell": {"a": 4.833, "b": 3.695, "c": 6.946}, "sites": [["Co", "4c", 0.0354, 0.25, 0.2214], ["Co", "4c", 0.1728, 0.25, 0.5635], ["Si", "4c", 0.2001, 0.25, 0.8963]], "relaxed_in": "r²SCAN+D4", "starting_structure": "a measured one from the Crystallography Open Database", "before_relaxation": {"space_group": "Pnma", "cell": {"a": 4.918, "b": 3.738, "c": 7.109}, "sites": [["Co", "4c", 0.038, 0.25, 0.218], ["Co", "4c", 0.174, 0.25, 0.562], ["Si", "4c", 0.202, 0.25, 0.889]]}}, "measured": ["Measured at an unlisted temperature: a = 4.918 Å, b = 3.738 Å and c = 7.109 Å (Wyckoff, Crystal Structures, volume 1, 1963; COD 9009209). The relaxed volume is 5.1% smaller. In the measured cell, the relaxed fractional coordinates put every atom within 0.06 Å of its measured place."], "notes_on_the_results": {"notes": ["Relaxed Co₂Si: space group Pnma, 12 atoms in the primitive cell, 10.34 Å³ per atom, 7.81 g/cm³", "Neighbours: Co1 has 5 Si (2 at 2.32, 1 at 2.39 and 2 at 2.55 Å) and 8 Co at 2.45 to 2.64 Å. Co2 has 5 Si at 2.27 to 2.56 Å and 8 Co at 2.47 to 2.64 Å. Si has 10 Co at 2.27 to 2.56 Å. The shortest Si–Si distance is 3.04 Å.", "Formation energy: −0.351 eV per atom, from ferromagnetic fcc Co (space group Fm-3m; r²SCAN+D4 puts this form 26 meV per atom lower than hcp Co) and Si (space group Fd-3m).", "Magnetism: ferromagnetic, with a net moment of 1.51 μB per formula unit (μ₀M = 0.566 T). The moments within atomic spheres, whose radii are about 0.4 of each atom's shortest bond and so grow with it, are Co1 1.06, Co2 0.67, Si −0.05 μB.", "This is the lowest state found from 17 collinear starts. On the structure relaxed from parallel spins, rougher runs with fewer k-points give the states these energies in meV per Co, by the share of pairs that are opposed: parallel, 0; none of Co1–Co1 at 2.45 Å, half of Co1–Co2 at 2.58 Å, none of Co2–Co2 at 3.54 Å and half of Co1–Co1 at 3.60 Å, +18.5; none of Co1–Co1 at 2.45 Å, half of Co1–Co2 at 2.58 Å, all of Co2–Co2 at 3.54 Å and half of Co1–Co1 at 3.60 Å, +18.6; all of Co1–Co1 at 2.45 Å, half of Co1–Co2 at 2.58 Å, all of Co2–Co2 at 3.54 Å and half of Co1–Co1 at 3.60 Å (0.6 μB on Co), +50. With each relaxed and with the full k-points, the best other state lies 16.1 meV per Co higher. The list leaves out further states, from +37 up.", "Band gap (r²SCAN+D4): none, so it is a metal. The density of states at the Fermi level, averaged over about 0.1 eV, is 0.48 per eV per atom. Its spin polarisation is 25%, in favour of the minority spin."]}, "run_times": {"this_calculation": ["r²SCAN+D4 single point, 7 runs (12 atoms): from 9 s (72 k-points, spin-polarised) to 63 s (280 k-points, spin-polarised, light settings) on 4 vCPUs, summing to 4.0 min.", "r²SCAN+D4 single point, 6 runs (spin-polarised): from 10 s (24 atoms, 144 k-points, light settings) to 78 s (24 atoms, 350 k-points) on 16 vCPUs, summing to 2.4 min.", "r²SCAN+D4 relaxation, 3 runs (spin-polarised): from 24 s (12 atoms, 320 k-points, 6 steps) to 58 s (24 atoms, 160 k-points, 5 steps) on 16 vCPUs, summing to 1.9 min.", "r²SCAN+D4 single point, 6 runs (spin-polarised, light settings): from 13 s to 48 s (both of those: 12 atoms, 280 k-points) on 16 vCPUs (AMD EPYC), summing to 3.2 min.", "r²SCAN+D4 single point, 3 runs (12 atoms, 280 k-points, spin-polarised, light settings): 52 s to 5.1 min each on 4 vCPUs, summing to 7.8 min.", "r²SCAN+D4 single point with band energies (12 atoms, 700 k-points, bands at 310 k-points, spin-polarised): 17 s on 16 vCPUs (AMD EPYC).", "Together these used 2.9 vCPU-hours."]}}